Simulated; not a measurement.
{"formula": "MoO2Br2", "space_group": "Cc", "property": "refractive index and optical absorption", "method": {"name": "r²SCAN+rVV10 by independent particles, moved to HSE06's gap, without excitons, local fields, phonons or spin–orbit coupling", "program": "dft", "known_error": "In our tests on 54 crystals with direct gaps over 1.2 eV, it missed the refractive index measured below the gap by 3% on average, while Abbe numbers were about a quarter too high, and absorption near the edge was often only half the measured."}, "notes": ["Local fields would lower the index and the absorption most for light polarised perpendicular to its layers. In our tests on four layered semiconductors, that index less the one within the layers was 0.2 to 0.6 too high, so a large birefringence may be half the real one, and a small one many times too small or of the wrong sign.", "The onsets share the error of HSE06's gap. In our tests on 25 oxides of early transition metals to which it gave 2 to 4 eV, HSE06 missed the measured gap, mostly an edge of absorption, by 0.4 eV on average, and was usually too wide.", "The remaining notes are on the crystal's structure and ground state.", "The gap in r²SCAN+rVV10 is typically 20 to 30% too narrow, by our tests."], "caution": "Some of these results are doubtful; see the notes after them.", "values": {"refractive_index_at_long_wavelengths": 2.49, "electronic_permittivity": 6.22, "refractive_index_at_589_nm": 3.05, "refractive_index_at_589_nm_by_polarisation": {"along b": 2.49, "along c": 2.65, "perpendicular to the bc plane": 3.84}, "birefringence_at_long_wavelengths": 0.607, "birefringence_at_589_nm": 1.343, "abbe_number": null, "onset_of_direct_absorption_at_1_per_μm_eV": 2.3, "onset_above_band_gap_eV": 0.17, "onset_of_direct_absorption_at_10_per_μm_eV": 2.37, "direct_absorption_at_589_nm_per_μm": 0, "efficiency_of_an_ideal_solar_cell_0.5_μm_thick_by_direct_absorption_percent": 15.8}, "structure": {"cell": {"a": 15.43, "b": 3.91, "c": 7.65, "beta": 104.21}, "sites": [["Mo", "4a", 0, 0.0686, 0], ["O", "4a", 0, 0.0111, 0.7742], ["O", "4a", 0, 0.4927, 0.5197], ["Br", "4a", 0.1611, 0.0198, 0.6227], ["Br", "4a", 0.3389, 0.4805, 0.9632]], "relaxed_in": "r²SCAN+rVV10", "starting_structure": "a calculated one from the Materials Project"}, "ground_state": {"method": "r²SCAN+rVV10", "program": "dft", "energy_above_hull_meV_per_atom": 0, "magnetic_order": "none"}, "notes_on_the_results": {"notes": ["Every transition is moved up by 0.60 eV, which makes the least direct gap 2.14 eV, as in HSE06. That is also its band gap, to within 0.02 eV.", "The transition across r²SCAN+rVV10's least direct gap, at Γ, is weak: its Kane energy 2|p|²/m is 0.03 eV, as a mean over polarisations. The first transition at that point whose mean Kane energy is 1 eV or more lies 2.29 eV higher.", "Some polarisation reaches 1 per μm at 2.29 eV, and at 2.49 eV all of them do, a spread of 0.20 eV. The first polarisation lies nearly perpendicular to the bc plane and the last along b, 90° apart.", "Up to 9 eV, the mean ε₂, smoothed, has peaks of 8.1 at 3.2 eV, 5.0 at 5.8 eV and 4.5 at 7.4 eV.", "The mean index rises by 0.5766 from 656 to 486 nm, for an Abbe number of 3.6, which doesn't count, since the crystal absorbs at or near those wavelengths.", "Sunlight (AM1.5G) offers 12.0 mA/cm² above the band gap of 2.13 eV, of which a film 500 nm thick on a mirror, with no reflection at its front, absorbs 9.4. With only the radiative loss of a perfect absorber with that gap, a film's efficiency would be 15.8%.", "Spin–orbit coupling, which is left out, narrows the least direct gap by 0.14 eV, and may move the onsets by as much. The absorption at 589 nm could then be much stronger."]}, "run_times": {"this_property": ["HSE06 single point with band energies (10 atoms, 36 k-points, bands at 4 k-points): 15 s on 16 vCPUs (AMD EPYC).", "r²SCAN+rVV10 single point with independent-particle optics, 2 runs (10 atoms, 80 k-points): 40 s (1 k-point for the optics, 28 empty bands) and 4.4 min (53 empty bands) on 4 vCPUs (AMD EPYC).", "Together these used 24 vCPU-minutes."]}}